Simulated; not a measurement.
{"formula": "TaSi2", "space_group": "P6_222", "property": "core-level binding energy in X-ray photoemission", "of": {"line": "Si 2p3/2"}, "method": {"name": "HSE06 without the valence electrons' spin–orbit coupling, with a core electron lifted to the Fermi level on one atom in a supercell of 54 atoms, and the valence electrons relaxed (ΔSCF)", "program": "dft", "known_error": "In our tests without moments, this calculation in HSE06 missed 25 measured lines of B to Ti by 0.45 eV on average, mostly on the low side."}, "notes": ["The energies are the calculation's own, with no measured line to set their scale. In the supercell, the DFT code's search for a lower state of the electrons was off. Satellites, vibrations and surfaces are left out."], "values": {"binding_energy_from_the_fermi_level_eV": 99.42, "counted_from": "the Fermi level"}, "structure": {"cell": {"a": 4.78, "c": 6.555}, "sites": [["Ta", "3c", 0.5, 0, 0], ["Si", "6i", 0.1583, 0.3166, 0]], "relaxed_in": "r²SCAN", "starting_structure": "a calculated one from the Materials Project"}, "ground_state": {"method": "r²SCAN", "program": "dft", "energy_above_hull_meV_per_atom": 0, "magnetic_order": "none"}, "notes_on_the_results": {"notes": ["The same calculation in plain r²SCAN gives 101.08 eV. Part of that difference is the core's own, and alike in all of the element's crystals."]}, "run_times": {"this_property": ["HSE06 single point (9 atoms, 288 k-points): 40 s on 16 vCPUs (AMD EPYC).", "HSE06 ΔSCF core-level binding energy from a ground state and a spin-polarised core-hole run (54 atoms, 48 k-points): 45 min on 32 vCPUs (Intel Xeon).", "r²SCAN single point (9 atoms, 288 k-points): 5 s on 4 vCPUs (AMD EPYC).", "r²SCAN ΔSCF core-level binding energy from a ground state and a spin-polarised core-hole run (54 atoms, 48 k-points): 1.8 min on 16 vCPUs (AMD EPYC).", "Together these used 24 vCPU-hours."]}}